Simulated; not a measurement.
{"formula": "PbO2", "space_group": "Pa-3", "property": "surface energy and work function", "of": {"face": "(1 1 1)", "termination": "3 O, with Pb4O2 at 1.04 Å beneath it as cut"}, "method": {"name": "r²SCAN on a slab", "program": "dft", "known_error": "In our r²SCAN tests, work functions were 0.2 eV too low on average and up to 0.7 (37 faces of 16 crystals), and five elements' mean surface energies within 21% of measurement; compounds' are untested."}, "notes": ["The surface stress is rough: in our test on one face of a metal, it went from 0.8 to 1.9 N/m with the mesh and the thickness.", "The cut breaks 12.0 Pb–O (2.19 Å) bonds per nm², for the two new faces together.", "The slab is bare and stoichiometric. A learned potential (PET-OMat) chose its cut and starting positions, from which r²SCAN relaxed it. A reconstruction may have been missed, and no other thickness was tried.", "The values leave out spin–orbit coupling."], "caution": "Some of these results are doubtful; see the notes after them.", "structure": {"cell": {"a": 5.367}, "sites": [["Pb", "4a", 0, 0, 0], ["O", "8c", 0.3369, 0.3369, 0.3369]], "relaxed_in": "r²SCAN", "starting_structure": "a calculated one from the Materials Cloud three-dimensional crystals database, as copied in the data set Massive Atomic Diversity", "slab": {"atoms": 48, "thickness_A": 12.4, "surface_cell": {"a": 7.59, "b": 7.59, "gamma": 60.0}}}, "values": {"surface_energy_J_per_m2": 0.87, "work_function_eV": null, "tensile_surface_stress_averaged_over_directions_N_per_m": 3.0, "outer_atoms_move_out_from_slab_middle_A": {"O": 0.08}}, "ground_state": {"method": "r²SCAN", "program": "dft", "energy_above_hull_meV_per_atom": 35, "magnetic_order": "none"}, "notes_on_the_results": {"notes": ["The crystal has next to no gap, but the slab has one of 0.22 eV, and its Fermi level is taken at the middle of that. So its levels are unreliable, and aren't given as values.", "The remaining notes are on the crystal's structure and ground state.", "The crystal lies 35 meV per atom above another structure of this formula, a measured one (COD 9014175) in space group P4_2/mnm.", "The ground state's bands, in r²SCAN, touch or overlap only slightly, and that functional can close a real gap."]}, "run_times": {"this_property": ["The learned potential PET-OMat, first guess at the structure, which DFT may not use (12 atoms): 8 s on 4 vCPUs (AMD EPYC).", "The learned potential PET-OMat, screening and relaxations of candidate slabs, 4 runs (at most 112 atoms): from 58 s (1 face) to 4.0 min (9 faces) on 16 vCPUs (AMD EPYC), summing to 7.3 min.", "r²SCAN relaxation in a fixed cell (84 atoms, 15 k-points, cell with vacuum, 10 steps): 7 s on one H100 GPU.", "r²SCAN relaxation in a fixed cell, 2 runs (cell with vacuum): 18 s (48 atoms, 25 k-points, 5 steps) and 83 s (24 atoms, 49 k-points, 15 steps) on 16 vCPUs (AMD EPYC).", "r²SCAN single point, 2 runs (cell with vacuum): 25 s (48 atoms, 64 k-points) and 2.0 min (84 atoms, 40 k-points) on 16 vCPUs (AMD EPYC).", "r²SCAN single point, 4 runs: from 26 s (12 atoms, 1,573 k-points) to 3.8 min (24 atoms, 121 k-points, cell with vacuum) on 4 vCPUs, summing to 8.9 min.", "r²SCAN single point with band energies (84 atoms, 40 k-points, bands at 17 k-points, cell with vacuum): 7 s on one H100 GPU.", "r²SCAN single point with band energies (48 atoms, 64 k-points, bands at 8 k-points, cell with vacuum): 34 s on 16 vCPUs (AMD EPYC).", "Together these used 3.8 vCPU-hours and 14 s of an H100.", "These runs were for 3 cuts of its faces together."]}}